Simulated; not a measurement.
{"fragment": "CH3CHCH3", "formula": "C3H7", "face": "TiN(100)", "about": "Part of a network of reactions for the thermal atomic layer deposition of TiN on itself. The slab was cut from the crystal at rev-vdW-DF2's lattice (a = 4.230 Å), and is 6.4 Å thick, with its lowest 50% of atoms held and N and Ti outermost. In rev-vdW-DF2 it had the lowest surface energy of 6 endings with the film's own formula, of 6 low-index faces that aren't polar, each in its smallest cell. In rev-vdW-DF2's tests of this slab with Cl, CO and an adatom, a finer k-mesh than the energies' moved an energy of adsorption by up to 0.03 eV (1.4%), a wider cell (where the site was the same) by 0.010 eV (0.5%), and more held layers by 0.12 eV (6.2%), where the percentages are of those energies' mean size. Its low work function can bring the program's warning of density in the vacuum, but 7.5 Å more vacuum moved the energies of NH₃, NH₂ and Br by under 0.001 eV (0.1% of their binding). Vibrations are taken on a rigid slab, so by the reduced mass the stretch of a bond to one of its N, other than H's, can be a quarter or more too low.", "method": "Plane-wave PAW DFT. rev-vdW-DF2 made the structures and vibrations, from starts that learned potentials proposed, and r²SCAN+rVV10, optB88-vdW and RPBE are single points on those structures. optB88-vdW is close kin to rev-vdW-DF2, so their agreement shows little, and RPBE has no dispersion, so it binds large fragments too weakly. A star marks what is adsorbed. Each fragment is alone in its cell on a clean face, where a film that grows is crowded and rough. Energies are electronic, with no zero-point energy unless they say so. The slab is Ti48N48, with its lowest 48 atoms held, in a cell of 1.07 nm² by 22.5 Å, with a dipole correction. Its k-mesh is 2×2 shifted for structures and 3×3 for energies, which are extrapolated from a Gaussian smearing of 0.2 eV. Each energy had a search for lower electronic states. rev-vdW-DF2's also tested for a magnet, and the other methods have spin only where it found one. Free molecules and solids were relaxed in rev-vdW-DF2 too, in cells and meshes of their own, and each method has one cutoff for them and the slab. Atoms count as bonded within 1.22 times the sum of their covalent radii plus 0.1 Å, and hollows of different stacking aren't told apart. Wavenumbers are with the slab held still, so by the reduced mass the stretch of a bond to one of its atoms is too low, by up to about half where that atom is much the lighter.", "search": "The learned potential PET-MAD relaxed 112 starts, which were made by docking it at random sites. It then tried 64 changes to the lowest. Another learned potential relaxed 144 more starts. DFT relaxed 4 of the proposed structures.", "known_errors": ["Against 9 binding energies of H, O and small molecules on Ru, Rh and Ir, derived from measurements, the mean absolute error was 0.33 eV (29% of the mean size) in rev-vdW-DF2, 0.49 (43%) in r²SCAN+rVV10, 0.33 (29%) in optB88-vdW and 0.29 (25%) in RPBE. In rev-vdW-DF2, all of them were too strong. RPBE's error is mostly that of NH₃ and two alkanes, which it binds too weakly or not at all. In rev-vdW-DF2, 7 differences between them of over 0.2 eV (0.61 on average) were 25% off, and 100% had the right sign. So rev-vdW-DF2 missed our pass mark (0.2 eV and 25%, with differences under 50% off and 85% right in sign). Trends between faces are barely tested. No measured case had a halogen, a precursor or a large ligand, or was on Mo or a compound.", "A random 75 early fragments were searched again, about three times as hard and from another seed. In rev-vdW-DF2 that found a state over 0.1 eV lower (3% of a mean formation energy) in 6 of them, by at most 0.8 eV. The larger ones among them had had about 50 to 65 starts on PET-MAD, where later ones have 112."], "formation_energy_eV": {"reaction": "3 CH4(g) → CH3CHCH3* + 2.5 H2(g)", "rev-vdW-DF2": 1.81, "r²SCAN+rVV10": 1.8, "optB88-vdW": 1.67, "RPBE": 2.83, "range": "1.16 eV, 57% of their mean size (0.14 eV without RPBE)", "signs": "agree"}, "in_rev-vdW-DF2": {"bonded": "C to 1 Ti", "bonds_to_the_slab_Å": {"C5–Ti(s)": [2.23]}, "own_bonds_Å": {"C1–C5": 1.53, "C5–C7": 1.53}, "bader_charge_e": -0.53, "bader_charges_e": {"C1": 0.01, "C5": -0.28, "C7": 0.01}, "work_function_eV": {"clean": 3.17, "with_it": 3.52}, "d_band_centre_of_the_bonded_atoms_when_clean_eV": 0.79, "largest_move_of_a_slab_atom_Å": 0.24, "wavenumbers_cm-1": "74 80 85 224 230 271 273 363 422 830 862 875 940 1042 1093 1129 1274 1316 1335 1410 1424 1446 1455 2796 2805 2862 2869 2879 2980 2982", "poses_and_their_eV_above_it_on_the_structures_mesh": [["C to 1 Ti", 0.0], ["C to 1 Ti", 0.03]], "structure_Å": "C1 0.00 0.00 2.79; H2 0.97 0.30 2.32; H3 -0.74 0.79 2.59; H4 0.20 0.01 3.88; C5 -0.46 -1.37 2.29; H6 -1.47 -1.57 2.70; C7 0.50 -2.45 2.79; H8 0.69 -2.38 3.88; H9 1.50 -2.35 2.32; H10 0.12 -3.47 2.59; Ti(s) -0.78 -1.43 0.09"}, "run_times": ["a search for a fragment's poses with the learned potential PET-MAD (106 atoms): 278 s on 16 vCPUs (AMD EPYC).", "relaxations with a learned potential, and not DFT (106 atoms): 22 s on one shared H100.", "rev-vdW-DF2 relaxation of a slab, 5 runs (96 to 106 atoms): 69 to 184 s each on 16 vCPUs (AMD EPYC, Intel Xeon).", "rev-vdW-DF2 single point on a slab, with a search for lower electronic states, 3 runs (96 to 106 atoms): 50 to 317 s each on 16 vCPUs (AMD EPYC, Intel Xeon).", "r²SCAN+rVV10 single point on a slab, with a search for lower electronic states, 2 runs (96 to 106 atoms): 131 to 309 s each on 16 vCPUs (AMD EPYC, Intel Xeon).", "optB88-vdW single point on a slab, with a search for lower electronic states, 2 runs (96 to 106 atoms): 105 to 178 s each on 16 vCPUs (Intel Xeon).", "RPBE single point on a slab, with a search for lower electronic states, 2 runs (96 to 106 atoms): 39 to 47 s each on 16 vCPUs (AMD EPYC, Intel Xeon).", "rev-vdW-DF2 force constants of an adsorbate by finite differences in the DFT code, 2 runs (106 atoms): 644 to 956 s each on 16 vCPUs (AMD EPYC, Intel Xeon)."]}